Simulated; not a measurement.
{"property": "core-level binding energies and their shifts (XPS)", "surface": "bare W(110)", "species": "MoOCl4 (tetrachlorooxomolybdenum), after a reaction on the surface. It is split into Cl2Mo (bonded to the surface's W), O (bonded to the surface's W) and 2 × Cl (bonded to the surface's W). Within the adsorbate 1 Mo–O and 2 Mo–Cl bonds opened.", "structure_from": "r²SCAN+rVV10 in our DFT code relaxed it, after a search with a learned potential. That search was for the whole adsorbate and met this product on the way, so other products may lie lower, and the barrier to it wasn't calculated. In that functional it lies at -8.49 eV from the clean slab and the free adsorbate.", "series": ["Core levels of the products of the adsorption of compounds of Mo on bare W(110), changing the ligands", "Core levels of the products of the adsorption of MoOCl4 on the close-packed faces of bare metals, changing the metal", "Core levels of the products of the adsorption of MoOCl4 on the metals, nitrides and oxides that meet in selective deposition, changing the surface"], "slab": "The slab was cut from the bulk crystal, with 4 atomic layers. The lowest 2 are held at the bulk's places. Here its cell has 64 W, Mo, O and 4 Cl in all, on 1.13 nm², which makes 0.88 of the added species per nm².", "definition": "A binding energy is the energy that takes one electron out of that atom's core shell, with the other electrons relaxed and the nuclei held, as in the main line of an X-ray photoelectron spectrum (XPS). It counts from the Fermi level. For a shift from a gas, the clean face's work function is added. A shift is this line less the other, so that a positive one is a higher binding energy. Its initial-state part is the change in the depth of the shell's Kohn–Sham level without a hole, and its final-state part is the rest, which is negative where the hole is better screened. Satellites, multiplets and vibrations are left out.", "method": "Plane-wave PAW DFT in VASP 6.6.1, in r²SCAN, RPBE and PBEsol, all on that one structure, with a cutoff of 450 eV, real-space projectors, Gaussian smearing of 0.15 eV, a Γ-centred 3×3 mesh, and the Coulomb kernel cut off across the vacuum. The PAW files are W_sv_GW, Mo_sv, O and Cl_GW. Each energy is the difference of two self-consistent total energies, with and without the hole (ΔSCF). The hole is spherical and has no spin, and the rest of the core is frozen. The runs have no spin. The electron goes to the Fermi level. Our own classical correction, for a charge and its mirror image with the calculated dipole, takes out the repulsion of the hole's periodic images. Charges are Bader's, from critic2, and count the hole's own. They're only a rough guide to a shift, since a hole makes its atom's basin swell, and the border between two atoms of one element moves easily. So a species' gain of Bader electrons overstates what the hole draws from the slab, most of all where its atom is bonded to the surface. A bond here is a distance within about 0.4 Å of the sum of two covalent radii.", "scale": "The calculation gives only differences, so each functional is made to match one measured line of each element, which no shift depends on: Mo 3d5/2 at 227.9 eV from the Fermi level in molybdenum (as given by the X-Ray Data Booklet); Cl 2p3/2 at 207.39 eV in HCl gas (as given by Beach, 1985); O 1s at 539.9 eV in H2O gas (as given by Ozaki et al., 2016); W 4f7/2 at 31.4 eV from the Fermi level in tungsten (as given by the X-Ray Data Booklet).", "known_errors": "Our lab check was on faces of metals, clean and with atoms or small molecules. r²SCAN missed 19 measured shifts of the substrate's own top atoms by 0.07 eV on average, or 20% of their mean size (RPBE by 0.06 eV and PBEsol by 0.06 eV), and by 0.1 at most, and had the right sign in 15 of the 15 of 0.2 eV or more. It missed 34 binding energies by 0.20 eV on average, or 0.05% (RPBE by 0.26 eV and PBEsol by 0.27 eV), and by 0.7 at most. In a change of those from one species or surface to another it missed by 0.29 eV, or 23% of the changes' mean size. That met our own marks. It had no case like this one, with such a species on this sort of substrate, so these values' errors may be larger. A transition metal's own line in a compound is less sure: r²SCAN missed 6 measured shifts of Ti, Cr, Fe and Co between gases by 0.45 eV on average, or 18% (HSE06 by 0.30 eV). The scale of Mo is set in a metallic crystal, and carries over to other materials less well. On such scales r²SCAN's binding energies of gases were off from measurements by -0.1 to +0.1 eV for Sn, -1.2 to -0.3 eV for Ti, -1.1 to -0.3 eV for Cr, +0.3 to +0.4 eV for Fe and +0.2 to +0.9 eV for Co (at most 0.3%), and no other element was tested. A distance between such a line and another element's has that error too, and shifts between like compounds should be surer. On the molecules by which we chose the PAW files, r²SCAN's shifts differed on average from those of all-electron PySCF, whose whole core relaxes, by 0.17 eV for Mo (3%; 4 molecules; 0.04 eV in the final-state part alone), 0.09 eV for Cl (3%; 7 molecules; 0.03 eV in the final-state part alone), 0.03 eV for O (2%; 8 molecules; 0.05 eV in the final-state part alone) and 0.07 eV for W (1%; 4 molecules; 0.03 eV in the final-state part alone). In tests on Al, Cu or Ru, a line moved by 0.02 eV on average and 0.07 at most with the holes twice as far apart, at the same coverage (6 holes, in PBEsol); by 0.01 eV on average and 0.02 at most with a finer k-mesh (6 holes, in PBEsol); by 0.04 eV on average and 0.14 at most with a cutoff of 600 eV and exact projectors (6 holes, in r²SCAN). At the top of a tall species the holes' distance moved one by 0.11 eV. No thicker slab of a metal was tested. No shift of a surface species from a free molecule was checked against measurements, and such a one also has the error of the face's vacuum level. The lines are for this coverage, and include the field of the species in the other cells. In three PBEsol tests outside metals, a quarter of the coverage moved a line by 0.14 to 0.37 eV, or 14 to 27% of the species' change to the vacuum level. A line also depends on its structure: bonds 0.02 Å shorter moved one molecule's Hf 4f by 0.22 eV.", "not_calculated": "The lines of 1 further sort of atom in or beside the species.", "substrate": {"about": "Its own lines are of a hole in a supercell of 64 atoms of the bulk crystal, at the slab's calculated lattice. The scales' crystals have lattices of their own, so even a pure metal's line can differ a little from the one that sets its scale.", "binding_energy_eV": {"W 4f7/2": {"r²SCAN": 31.39, "RPBE": 31.39, "PBEsol": 31.39}}, "clean_face's_work_function_eV": {"r²SCAN": 4.92, "RPBE": 4.68, "PBEsol": 4.92}, "work_function_with_the_species_in_r²SCAN_eV": 4.6}, "lines": [{"line": "Mo 3d5/2", "atom": "Mo1", "which_is": "Mo in Cl2Mo, bonded to 2 Cl, and to 4 W of the surface", "atoms_like_it_with_itself": 1, "bond_lengths_ang": {"Cl": [2.4, 2.4], "surface W": [2.44, 2.45, 3.16, 3.21]}, "height_over_the_clean_face's_outermost_heavy_atom_ang": 2.0, "binding_energy_eV": {"r²SCAN": 227.5, "RPBE": 227.44, "PBEsol": 227.45}, "shifts": [{"from": "free MoOCl4's Mo bonded to O and 4 Cl", "eV": {"r²SCAN": -7.66, "RPBE": -7.43, "PBEsol": -7.17}, "initial-state_part_in_r²SCAN_eV": -4.25, "final-state_part_in_r²SCAN_eV": -3.41}], "in_r²SCAN": {"bader_charge_without_and_with_the_hole_e": [0.51, 0.16], "species'_gain_of_bader_electrons_with_the_hole": 1.29, "correction_for_the_hole's_images_already_included_eV": 0.0}}, {"line": "Cl 2p3/2", "atom": "Cl2", "which_is": "Cl, bonded to 3 W of the surface", "atoms_like_it_with_itself": 2, "bond_lengths_ang": {"surface W": [2.47, 2.58, 2.61]}, "height_over_the_clean_face's_outermost_heavy_atom_ang": 1.9, "binding_energy_eV": {"r²SCAN": 199.44, "RPBE": 199.5, "PBEsol": 199.53}, "shifts": [{"from": "free MoOCl4's Cl bonded to Mo", "eV": {"r²SCAN": -1.43, "RPBE": -1.5, "PBEsol": -1.36}, "initial-state_part_in_r²SCAN_eV": 0.96, "final-state_part_in_r²SCAN_eV": -2.39}], "in_r²SCAN": {"bader_charge_without_and_with_the_hole_e": [-0.62, -0.1], "species'_gain_of_bader_electrons_with_the_hole": 0.57, "correction_for_the_hole's_images_already_included_eV": -0.01}}, {"line": "O 1s", "atom": "O3", "which_is": "O, bonded to 3 W of the surface", "atoms_like_it_with_itself": 1, "bond_lengths_ang": {"surface W": [2.03, 2.05, 2.09]}, "height_over_the_clean_face's_outermost_heavy_atom_ang": 1.2, "binding_energy_eV": {"r²SCAN": 530.55, "RPBE": 530.61, "PBEsol": 530.8}, "shifts": [{"from": "free MoOCl4's O bonded to Mo", "eV": {"r²SCAN": -3.65, "RPBE": -3.63, "PBEsol": -3.4}, "initial-state_part_in_r²SCAN_eV": -1.24, "final-state_part_in_r²SCAN_eV": -2.41}], "in_r²SCAN": {"bader_charge_without_and_with_the_hole_e": [-1.15, -0.78], "species'_gain_of_bader_electrons_with_the_hole": 0.67, "correction_for_the_hole's_images_already_included_eV": 0.0}}, {"line": "Cl 2p3/2", "atom": "Cl4", "which_is": "Cl in Cl2Mo, bonded to Mo, and to W of the surface", "atoms_like_it_with_itself": 2, "bond_lengths_ang": {"Mo": [2.4], "surface W": [2.55]}, "height_over_the_clean_face's_outermost_heavy_atom_ang": 2.7, "binding_energy_eV": {"r²SCAN": 198.96, "RPBE": 199.0, "PBEsol": 199.03}, "shifts": [{"from": "free MoOCl4's Cl bonded to Mo", "eV": {"r²SCAN": -1.91, "RPBE": -2.0, "PBEsol": -1.87}, "initial-state_part_in_r²SCAN_eV": 0.27, "final-state_part_in_r²SCAN_eV": -2.18}], "in_r²SCAN": {"bader_charge_without_and_with_the_hole_e": [-0.61, -0.07], "species'_gain_of_bader_electrons_with_the_hole": 0.72, "correction_for_the_hole's_images_already_included_eV": -0.01}}, {"line": "W 4f7/2", "atom": "W5", "which_is": "surface W bonded to 10 W, and to O and Cl of the species", "atoms_like_it_with_itself": 1, "bond_lengths_ang": {"W": "2.69 to 3.16", "species O": [2.09], "species Cl": [2.61]}, "height_over_the_clean_face's_outermost_heavy_atom_ang": 0.1, "binding_energy_eV": {"r²SCAN": 31.41, "RPBE": 31.39, "PBEsol": 31.4}, "shifts": [{"from": "the substrate's own line", "eV": {"r²SCAN": 0.01, "RPBE": 0.0, "PBEsol": 0.01}, "initial-state_part_in_r²SCAN_eV": 0.2, "final-state_part_in_r²SCAN_eV": -0.19}], "in_r²SCAN": {"bader_charge_without_and_with_the_hole_e": [0.43, -0.11], "correction_for_the_hole's_images_already_included_eV": 0.0}}, {"line": "W 4f7/2", "atom": "W6", "which_is": "surface W bonded to 10 W, and to Cl and Mo of the species", "atoms_like_it_with_itself": 2, "bond_lengths_ang": {"W": "2.69 to 3.20", "species Cl": [2.54], "species Mo": [3.16]}, "height_over_the_clean_face's_outermost_heavy_atom_ang": 0.1, "binding_energy_eV": {"r²SCAN": 31.48, "RPBE": 31.46, "PBEsol": 31.47}, "shifts": [{"from": "the substrate's own line", "eV": {"r²SCAN": 0.09, "RPBE": 0.07, "PBEsol": 0.08}, "initial-state_part_in_r²SCAN_eV": 0.24, "final-state_part_in_r²SCAN_eV": -0.15}], "in_r²SCAN": {"bader_charge_without_and_with_the_hole_e": [0.24, -0.34], "correction_for_the_hole's_images_already_included_eV": 0.0}}, {"line": "W 4f7/2", "atom": "W7", "which_is": "surface W bonded to 10 W, and to Mo of the species", "atoms_like_it_with_itself": 2, "bond_lengths_ang": {"W": "2.67 to 3.18", "species Mo": [2.44]}, "height_over_the_clean_face's_outermost_heavy_atom_ang": 0.0, "binding_energy_eV": {"r²SCAN": 30.89, "RPBE": 30.92, "PBEsol": 30.92}, "shifts": [{"from": "the substrate's own line", "eV": {"r²SCAN": -0.5, "RPBE": -0.47, "PBEsol": -0.47}, "initial-state_part_in_r²SCAN_eV": -0.48, "final-state_part_in_r²SCAN_eV": -0.02}], "in_r²SCAN": {"bader_charge_without_and_with_the_hole_e": [-0.01, -0.64], "range_of_the_like_atoms'_initial-state_shifts_from_this_one_eV": [0.0, 0.05], "correction_for_the_hole's_images_already_included_eV": 0.0}}, {"line": "W 4f7/2", "atom": "W8", "which_is": "surface W bonded to 10 W, and to O of the species", "atoms_like_it_with_itself": 2, "bond_lengths_ang": {"W": "2.67 to 3.15", "species O": [2.05]}, "height_over_the_clean_face's_outermost_heavy_atom_ang": 0.0, "binding_energy_eV": {"r²SCAN": 31.43, "RPBE": 31.41, "PBEsol": 31.41}, "shifts": [{"from": "the substrate's own line", "eV": {"r²SCAN": 0.04, "RPBE": 0.02, "PBEsol": 0.02}, "initial-state_part_in_r²SCAN_eV": 0.2, "final-state_part_in_r²SCAN_eV": -0.16}], "in_r²SCAN": {"bader_charge_without_and_with_the_hole_e": [0.32, -0.23], "range_of_the_like_atoms'_initial-state_shifts_from_this_one_eV": [0.0, 0.09], "correction_for_the_hole's_images_already_included_eV": 0.0}}], "agreement_of_the_functionals": {"shifts_whose_sign_they_agree_on": 5, "shifts_whose_sign_they_disagree_on": 0, "other_shifts_within_0.1_eV_of_zero_in_one_or_more": 3, "their_mean_span": "0.14 eV, or 7% of the shifts' mean size"}, "clean_face's_top_atoms'_binding_energies_in_r²SCAN_eV": ["W bonded to 10 W, 0.0 Å deep: 31.16", "W bonded to 14 W, 2.2 Å deep: 31.40"], "structure": {"about": "In Å, with z along the outward normal. The atoms with lines are numbered, and the rest of the species and the slab's nearest atoms follow.", "cell_ang": [[10.951, 0.0, 0.0], [-3.65, 10.325, 0.0], [0.0, 0.0, 20.0]], "atoms": ["Mo1 0.00 0.00 0.00", "Cl2 -0.18 -4.76 -0.05", "O3 2.83 -4.86 -0.74", "Cl4 1.99 1.16 0.69", "W5 1.41 -3.89 -1.92", "W6 -2.20 -1.30 -1.86", "W7 -0.42 1.33 -2.00", "W8 2.38 -6.46 -1.94", "Cl -2.06 -1.04 0.66", "Cl 4.80 -0.48 -0.05", "W 4.16 -3.91 -1.93", "W 0.56 -1.34 -1.98", "W 6.04 -1.36 -1.98", "W -1.38 -3.86 -2.01", "W 2.29 1.28 -1.84", "W -0.36 -6.49 -1.96", "W 5.07 1.29 -1.96", "W 3.25 -1.33 -1.98", "W 0.54 2.58 -4.18", "W 3.25 -5.17 -4.14", "W -3.12 1.33 -2.00", "W 0.52 -5.18 -4.13", "W -1.31 -0.05 -4.16", "W 1.43 -7.76 -4.16", "W 2.34 -2.60 -4.16", "W 5.15 -6.51 -2.04", "W -3.14 -2.60 -4.16", "W 1.43 0.00 -4.15", "W -0.41 -2.61 -4.16", "W -4.04 -0.02 -4.13", "W -4.07 -3.89 -2.01"]}, "run_times": ["the ground state of a slab in VASP, in PBEsol and then RPBE and then r²SCAN (70 atoms): 4,356 s on 16 vCPUs (AMD EPYC).", "a core hole of a slab in VASP, in PBEsol and then RPBE and then r²SCAN, 8 runs (70 atoms): 4,249 to 16,975 s each on 16 vCPUs (AMD EPYC, Intel Xeon)."]}